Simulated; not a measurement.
{"formula": "Ta3WB4", "space_group": "Amm2", "property": "plasma frequency and Fermi velocity", "method": {"name": "r²SCAN", "program": "The DFT code and BoltzTraP2 26.3.1", "known_error": "In our tests on 28 metals, its plasma frequencies missed the measured ones by 13% in the median and were mostly too high, most of all in the magnets Fe and FeSn, at 1.7 and 2.6 times the measured."}, "notes": ["BoltzTraP2 interpolated the bands from 380 irreducible k-points. The sums over the Fermi surface are at 300 K, without spin–orbit coupling. The plasma frequency is Drude's, unscreened. All electrons are taken to have one mean free path λ, which isn't calculated. Correlations that make electrons heavier are left out."], "structure": {"cell": {"a": 6.276, "b": 3.251, "c": 8.613}, "sites": [["Ta", "2a", 0, 0, 0], ["Ta", "4c", 0.2525, 0, 0.2915], ["W", "2b", 0.5, 0, 1.001], ["B", "2a", 0, 0, 0.7062], ["B", "2b", 0.5, 0, 0.7046], ["B", "4c", 0.2516, 0, 0.5844]], "relaxed_in": "r²SCAN", "starting_structure": "a calculated one, made by putting other elements into a structure from the Materials Project or the Crystallography Open Database and relaxing it with the learned potential PET-OMat"}, "values": {"plasma_frequency_eV": 5.26, "rms_fermi_velocity_1e5_m_per_s": 6.54, "resistivity_times_mean_free_path_1e-16_ohm_m2": 12.0, "lowest_plasma_frequency_eV": 4.6, "highest_plasma_frequency_eV": 5.75, "resistivity_times_mean_free_path_along_best_axis_1e-16_ohm_m2": 10.2, "resistivity_times_mean_free_path_along_worst_axis_1e-16_ohm_m2": 15.1}, "ground_state": {"method": "r²SCAN", "program": "dft", "energy_above_hull_meV_per_atom": 1, "magnetic_order": "none"}, "notes_on_the_results": {"notes": ["The plasma frequency is 5.75 eV along c, 5.37 along a and 4.60 along b, with a root mean square of 5.26. On their own k-mesh, these sums have 0.27 states per eV and atom at the Fermi level.", "The resistivity times λ is 10.2 × 10⁻¹⁶ Ω m² along c, 11.8 along a and 15.1 along b, with a harmonic mean of 12.0."]}, "run_times": {"this_property": ["r²SCAN single point with band energies (8 atoms, 540 k-points, bands at 144 k-points): 22 s on 4 vCPUs (AMD EPYC).", "r²SCAN single point with band energies, 2 runs (8 atoms, 540 k-points): 9 s (bands at 380 k-points) and 10 s (bands at 320 k-points) on 16 vCPUs (AMD EPYC).", "BoltzTraP2, band interpolation and Boltzmann transport, 2 runs (8 atoms, 4 bands): 8 s (144 irreducible k-points) and 9 s (380 irreducible k-points) on 4 vCPUs (Intel Xeon).", "Together these used 7.7 vCPU-minutes."]}}